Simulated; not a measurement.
{"formula": "PbF2", "space_group": "Pnma", "property": "Seebeck coefficient against doping and temperature", "of": {"carriers": "electrons"}, "method": {"name": "Boltzmann equation at a constant relaxation time, on HSE06's bands with spin–orbit coupling, as our own script fitted them to its levels and r²SCAN's", "program": "The DFT code and BoltzTraP2 26.3.1", "known_error": "In our only tests with gaps over 1 eV in r²SCAN, on three oxides and TiCoSb, whose gaps reach 2.2 eV, it fell short of all 14 measured coefficients, typically by a third."}, "notes": ["BoltzTraP2 interpolated the bands from 222 k-points that symmetry leaves distinct, and misses further points near the edges by about 4 meV.", "Each mass is that of one parabolic band with as many electrons and the same conductivity or Seebeck coefficient.", "The values without an axis are for grains of all orientations side by side.", "While one sign of carrier conducts, the coefficient depends on how the relaxation time changes with energy, and not on its length. The second set of values has scattering in proportion to the density of states, which in doped crystals missed measurements by more, nearly always falling short, and sometimes had the wrong sign.", "Doping only moves the Fermi level in the static crystal's bands, which is crude at 10²¹ per cm³. Phonon drag and polarons are left out, and whether the crystal can be so doped or so heated isn't calculated.", "The remaining notes are on the crystal's structure and ground state.", "Without spin–orbit coupling, the gap in r²SCAN of a halide of Tl or Pb is typically about 10% too narrow.", "With spin–orbit coupling a gap in r²SCAN is usually too narrow, so it needn't be nearer the real one than the gap without."], "structure": {"cell": {"a": 6.419, "b": 3.884, "c": 7.683}, "sites": [["Pb", "4c", 0.2445, 0.25, 0.1043], ["F", "4c", 0.0271, 0.25, 0.8482], ["F", "4c", 0.1406, 0.25, 0.4362]], "relaxed_in": "r²SCAN", "starting_structure": "a measured one from the Crystallography Open Database"}, "values": {"net_doping_per_cm3": [1e+18, 1e+19, 1e+20, 1e+21], "seebeck_coefficient_microvolt_per_K": {"300 K": [-522, -328, -170, -85], "600 K": [-679, -482, -296, -148], "900 K": [-761, -563, -368, -192]}, "seebeck_coefficient_with_scattering_by_density_of_states_microvolt_per_K": {"300 K": [-437, -243, -73, -21], "600 K": [-550, -353, -167, -48], "900 K": [-632, -435, -242, -87]}, "seebeck_coefficient_by_axis_microvolt_per_K": {"a": {"300 K": [-522, -328, -163, -61], "600 K": [-656, -458, -270, -121], "900 K": [-736, -538, -344, -174]}, "b": {"300 K": [-525, -332, -179, -100], "600 K": [-702, -505, -319, -167], "900 K": [-783, -585, -390, -209]}, "c": {"300 K": [-518, -325, -167, -88], "600 K": [-678, -481, -295, -146], "900 K": [-754, -556, -362, -183]}}, "conductivity_over_relaxation_time_1e18_per_ohm_m_s": {"300 K": [0.027, 0.27, 2.6, 21], "600 K": [0.023, 0.23, 2.2, 19], "900 K": [0.019, 0.19, 1.9, 17]}, "conductivity_over_relaxation_time_by_axis_1e18_per_ohm_m_s": {"a": {"300 K": [0.027, 0.27, 2.7, 17], "600 K": [0.021, 0.21, 2.0, 15], "900 K": [0.015, 0.15, 1.5, 12]}, "b": {"300 K": [0.026, 0.26, 2.5, 25], "600 K": [0.025, 0.25, 2.5, 24], "900 K": [0.023, 0.23, 2.2, 21]}, "c": {"300 K": [0.027, 0.27, 2.6, 21], "600 K": [0.023, 0.23, 2.2, 19], "900 K": [0.018, 0.18, 1.8, 16]}}, "fermi_level_above_the_conduction_band_bottom_eV": {"300 K": [-0.08, -0.02, 0.06, 0.19], "600 K": [-0.25, -0.13, 0.0, 0.16], "900 K": [-0.45, -0.27, -0.09, 0.11]}, "conductivity_mass_in_electron_masses": {"300 K": [1.0, 1.1, 1.1, 1.3], "600 K": [1.2, 1.2, 1.3, 1.5], "900 K": [1.5, 1.5, 1.5, 1.7]}, "seebeck_mass_in_electron_masses": {"300 K": [1.2, 1.3, 1.6, 3.0], "600 K": [2.1, 2.1, 2.3, 3.0], "900 K": [2.6, 2.7, 2.7, 3.0]}, "highest_power_factor_over_relaxation_time_1e10_W_per_m_K2_s": {"300 K": 16, "600 K": 42, "900 K": 61}, "doping_at_that_power_factor_per_cm3": {"300 K": 1e+21, "600 K": 1e+21, "900 K": 1e+21}, "seebeck_coefficient_at_that_power_factor_microvolt_per_K": {"300 K": -85, "600 K": -148, "900 K": -192}, "with_a_coefficient_of_at_least_100_microvolt_per_K": {"highest_power_factor_over_relaxation_time_1e10_W_per_m_K2_s": {"300 K": 14}, "doping_at_that_power_factor_per_cm3": {"300 K": 6e+20}, "seebeck_coefficient_at_that_power_factor_microvolt_per_K": {"300 K": -100}}, "gap_of_these_bands_eV": 5.2}, "ground_state": {"method": "r²SCAN", "program": "dft", "energy_above_hull_meV_per_atom": 0, "magnetic_order": "none"}, "notes_on_the_results": {"notes": ["The bands are r²SCAN's, corrected by a fit to HSE06's own levels at 42 k-points. Near the edges the fit misses a point that is left out of it by about 2 meV, on average.", "The bands have a gap of 5.20 eV, against a gap of 4.40 eV in r²SCAN with spin–orbit coupling.", "Within 0.3 eV of their bottom, the conduction bands have minima at Γ (one valley), at a point near k = (0.43, 0, 0) (2 valleys, 0.09 eV higher), at the zone-boundary point k = (0, 0.5, 0.5) (one valley, shared by 2 bands, 0.16 eV higher) and at a point near k = (0.2, 0, 0) (2 valleys, 0.24 eV higher). Here k is in the reciprocal axes of the conventional cell. Valleys with a barrier of under 15 meV between them count as one.", "The highest power factor is sought among the dopings of 10¹⁷ to 10²¹ per cm³ that give the coefficient the carriers' own sign, and leave the Fermi level within 0.5 eV of the gap. At 300, 600 and 900 K it is still rising at one of those limits. At 300 K its coefficient is under 100 μV/K in size, so the carriers' own conduction of heat would leave a poor thermoelectric."]}, "run_times": {"this_property": ["r²SCAN+SOC single point with band energies, 6 runs (12 atoms, 54 k-points): from 9 s (bands at 16 k-points) to 51 s (bands at 83 k-points) on 16 vCPUs (Intel Xeon), summing to 2.3 min.", "Gaussian-process model of a hybrid's correction to the bands, 3 runs: 1 s each on 4 vCPUs (Intel Xeon), summing to 3 s.", "HSE06+SOC single point with band energies, 3 runs (12 atoms, 45 k-points, light settings): from 82 s (bands at 9 k-points) to 2.4 min (bands at 12 k-points) on 16 vCPUs (Intel Xeon), summing to 5.7 min.", "BoltzTraP2, band interpolation and Boltzmann transport (12 atoms, 8 bands, 222 irreducible k-points): 4 s on 4 vCPUs (Intel Xeon).", "BoltzTraP2, band interpolation and search for valleys (12 atoms, 8 bands, 222 irreducible k-points): 2 s on 4 vCPUs (Intel Xeon).", "Together these used 2.1 vCPU-hours."]}}